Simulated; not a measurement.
{"formula": "Ag8SiS6", "space_group": "Pna2_1", "property": "relaxed structure and ground state", "method": {"name": "PBEsol", "program": "dft", "in_general": "The crystal is relaxed with density functional theory in a plane-wave PAW code, using PBEsol, a GGA functional, with spin. DFT starts from a learned potential's guess (PET-MAD or PET-OMat) where that lies near the starting structure, and from the starting structure too where the guess goes far. A few collinear magnetic orders are tried wherever a moment survives, and the relaxation keeps the starting symmetry unless such an order lowers it. All this is at 0 K, for perfectly ordered crystals, without zero-point energy, spin–orbit coupling, a Hubbard U or long-range dispersion forces."}, "structure": {"cell": {"a": 14.821, "b": 7.332, "c": 10.414}, "sites": [["Ag", "4a", 0.011, 0.0218, 0], ["Ag", "4a", 0.0626, 0.2377, 0.2222], ["Ag", "4a", 0.0671, 0.5826, 0.8986], ["Ag", "4a", 0.0896, 0.6105, 0.5812], ["Ag", "4a", 0.1331, 0.2807, 0.752], ["Ag", "4a", 0.2222, 1.0088, 0.9664], ["Ag", "4a", 0.2305, 0.8829, 0.5671], ["Ag", "4a", 0.2408, 0.6379, 0.782], ["Si", "4a", 0.1234, 0.7341, 0.2333], ["S", "4a", 0.0059, 0.7272, 0.114], ["S", "4a", 0.114, 0.8404, 0.7516], ["S", "4a", 0.1218, 0.5021, 0.3584], ["S", "4a", 0.1183, 0.2773, -0.011], ["S", "4a", 0.128, 0.9704, 0.3556], ["S", "4a", 0.2379, 0.731, 0.1093]], "relaxed_in": "PBEsol", "starting_structure": "a measured one from the Crystallography Open Database", "before_relaxation": {"space_group": "Pna2_1", "cell": {"a": 15.024, "b": 7.428, "c": 10.533}, "sites": [["Ag", "4a", 0.0158, 0.0078, 0], ["Ag", "4a", 0.0637, 0.2269, 0.2363], ["Ag", "4a", 0.0714, 0.5629, 0.9174], ["Ag", "4a", 0.0784, 0.5937, 0.5898], ["Ag", "4a", 0.1269, 0.2193, 0.7771], ["Ag", "4a", 0.2237, 0.9933, 0.9751], ["Ag", "4a", 0.2279, 0.8862, 0.5801], ["Ag", "4a", 0.2399, 0.6138, 0.7905], ["Si", "4a", 0.1235, 0.7294, 0.2498], ["S", "4a", 0.01, 0.7291, 0.1302], ["S", "4a", 0.114, 0.811, 0.7609], ["S", "4a", 0.1222, 0.4943, 0.3654], ["S", "4a", 0.1227, 0.2663, 0.0009], ["S", "4a", 0.1277, 0.9569, 0.3667], ["S", "4a", 0.2358, 0.7335, 0.1281]]}}, "values": {"volume_Å3_per_atom": 18.86, "density_g_per_cm3": 6.36, "formation_energy_eV_per_atom": -0.205, "band_gap_eV": 0.67, "least_direct_gap_eV": 0.67, "magnetic_order": "none"}, "measured": ["Measured at an unlisted temperature: a = 15.024 Å, b = 7.428 Å and c = 10.533 Å (Zeitschrift für Naturforschung B 32, 373, 1977; COD 7209375). The relaxed volume is 3.7% smaller. In the measured cell, the relaxed fractional coordinates put the farthest atom 0.48 Å from its measured place. One Ag atom's 2 nearest Ag in the measured crystal lie at a mean of 3.07 Å, and in the relaxed one the same atoms lie at a mean of 2.88 Å. Either the calculation or the measurement may be at fault, since published coordinates are often much less sure than the cell."], "notes_on_the_results": {"notes": ["Relaxed Ag₈SiS₆: space group Pna2_1, 60 atoms in the primitive cell, 18.86 Å³ per atom, 6.36 g/cm³", "Neighbours: Ag1 has 5 S (3 at 2.46 to 2.55 and 2 at 3.28 to 3.36 Å) and 3 Ag (1 at 2.91, 1 at 3.15 and 1 at 3.19 Å). Ag2 has 4 S at 2.56 to 2.70 Å and 4 Ag (2 at 2.91, 1 at 2.97 and 1 at 3.07 Å) [AgS₄ tetrahedron, angles 98 to 118°]. Ag3 has 4 S at 2.53 to 2.90 Å and 3 Ag (1 at 2.86, 1 at 2.87 and 1 at 2.97 Å) [AgS₄, with angles of 83 to 143°]. Ag4 has 3 S (1 at 2.47, 1 at 2.50 and 1 at 2.87 Å, the nearest two 149° apart) and 6 Ag at 2.89 to 3.19 Å [1 more S at 3.33 Å]. Ag5 and Ag6 have 4 S (3 at 2.45 to 2.57 and 1 at 3.02 to 3.24 Å) and 3 Ag at 2.86 to 3.15 Å [AgS₄, with angles of 85 to 132°]. Ag7 has 4 S at 2.51 to 2.75 Å and 3 Ag (1 at 2.87, 1 at 2.89 and 1 at 3.02 Å) [AgS₄, with angles of 90 to 143°]. Ag8 has 2 S at 2.42 Å (168° apart) and 5 Ag (2 at 2.87, 2 at 3.07 and 1 at 3.08 Å). Si has 4 S (1 at 2.13, 2 at 2.14 and 1 at 2.15 Å) [SiS₄ tetrahedron, angles 106 to 113°]. S1 and S5 have 1 Si at 2.14 to 2.15 Å and 4 Ag at 2.42 to 2.87 Å. S2 has 9 Ag at 2.42 to 3.36 Å. S3 has 1 Si at 2.14 Å and 4 Ag (3 at 2.50 to 2.57 and 1 at 2.90 Å). S4 has 6 Ag at 2.46 to 2.58 Å. S6 has 1 Si at 2.13 Å and 3 Ag (1 at 2.45, 1 at 2.53 and 1 at 2.63 Å). The shortest Ag–Si distance is 3.62 Å.", "DFT ends in this structure both from the starting structure and from a learned potential's guess.", "Formation energy: −0.205 eV per atom, from fcc Ag (space group Fm-3m), Si (space group Fd-3m) and orthorhombic S₈ (space group Fddd).", "Magnetism: no moments survive from a start with parallel spins.", "Band gap (PBEsol): 0.67 eV, direct, at Γ."]}, "run_times": {"this_calculation": ["The learned potential PET-MAD, first guess at the structure, which DFT may not use (60 atoms): 17 s on 4 vCPUs (Intel Xeon).", "PBEsol single point, 5 runs (60 atoms): from 45 s (32 k-points) to 71 s (12 k-points, spin-polarised) on 16 vCPUs (AMD EPYC), summing to 4.7 min.", "PBEsol relaxation, 2 runs (60 atoms): 49 s (12 k-points, 7 steps) and 70 s (16 k-points, 8 steps) on 16 vCPUs (AMD EPYC).", "PBEsol single point with band energies, 2 runs (60 atoms, 24 k-points): 65 s (bands at 17 k-points) and 2.7 min (bands at 64 k-points) on 16 vCPUs (AMD EPYC).", "Together these used 2.8 vCPU-hours."]}}